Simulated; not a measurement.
{"series": "the step H in the O vacancy → the vacancy + H on a nearby anion, in a cell of charge +1, at the O vacancy of amorphous InGaZnO₄ in a stack of amorphous Al₂O₃ on amorphous InGaZnO₄, by its depth at interface 1, amorphous InGaZnO₄ under amorphous Al₂O₃", "what_changes": "its depth, and with it the local bonds and strain, which differ from site to site", "about": "These values are gathered from the members' own records, and the series may have further members that aren't given here. A pair of members is compared in the methods that have both. The methods disagree on it if two put it in opposite orders, each by more than any stated margin, and it's otherwise too close to tell if one is within that margin. Signs are counted likewise. A percentage is null where the mean size is within the margin. Agreement between methods doesn't show that they're right.", "quantities": [{"quantity": "the barrier from the start, in eV", "methods_and_checks": ["Plane-wave PAW DFT, with waves that fade out about a cutoff of 510 eV and end at 561, the one k-point (¼, ¼, ¼) and 0.01 eV of Gaussian smearing. A learned potential proposed each route, and r²SCAN and HSE06 each relaxed its ends and its elastic band, unless a member's note says otherwise. The other hybrids are single points on HSE06's path, and the other functionals on r²SCAN's. Each member has its own lowest route, so the partner atoms can differ, as well as what the series changes. A route has a start and an end. Each is this route's own local minimum, with the reactants or the products side by side, and their lowest form can lie well under it. Against 10 measured activation energies of H₂'s reaction with dangling bonds and of the H's loss, with zero-point terms, HSE06 was 0.35 eV off on average (16% of their size). That missed our marks, but beat predicting no change between like cases. The others' mean misses were: HISS 0.36 eV (17%), r²SCAN 0.39 eV (18%). At the Si and Ge of a channel, its barriers counted from H₂ in the gas were on average 0.33 eV too low (21%), and its energies to free an H atom 0.48 eV too high (18%). Some of the measured barriers count from H₂ dissolved in the oxide, which could move that first error by 0.1 eV (6%) either way. Those are all in Si, SiGe, SiC or SiO₂, and no other material's, passivant's or step's energy was checked."], "members": [{"member": "at a depth of 0.2 Å (O216, which was bonded to one Al, one Ga and one Zn)", "note": "In r²SCAN another route's end, with the products placed otherwise, lies 0.21 eV under this one's, so the barrier from there is that much higher. The two paths differ in whether Zn47–O268 changes, so some of the functionals' spread may come from that.", "HSE06": 1.69, "HISS": 2.02, "r²SCAN": 1.61}, {"member": "at a depth of 1.5 Å (O117, which was bonded to two In and one Ga)", "note": "The two paths differ in whether In31–O106 changes, so some of the functionals' spread may come from that.", "HSE06": 1.38, "HISS": 1.56, "r²SCAN": 1.41}, {"member": "at a depth of 2.4 Å (O74, which was bonded to two Ga and one Zn)", "note": "In r²SCAN another route's start, with the reactants placed otherwise, lies 0.34 eV under this one's, so the barrier from there is that much higher. In r²SCAN another route's end, with the products placed otherwise, lies 0.21 eV under this one's, so the barrier from there is that much higher.", "HSE06": 1.33, "HISS": 1.53, "r²SCAN": 1.2}, {"member": "at a depth of 6.4 Å (O75, which was bonded to two In and two Zn)", "note": "In HSE06 the program warned that an end may lie above its minimum, which would make the barrier from it too low. In HSE06 and r²SCAN an atom over 5 Å away moves by over 0.4 Å between the ends, so the energies may include a change in the stack itself. In HSE06 the path dips at least 0.07 eV under its start on that side of the top, so the barrier from that dip is higher. The two paths differ in whether Ga17–O238, In23–O232, Zn60–O129 and In33–O242 change, so some of the functionals' spread may come from that.", "HSE06": 0.96, "HISS": 1.22, "r²SCAN": 0.89}], "agreement": {"margin": 0.05, "all methods": {"on_each_member's_sign": {"agree": 4, "disagree": 0}, "on_each_pair's_order": {"agree": 5, "disagree": 0, "too_close_to_tell": 1}}, "HISS against HSE06": {"on_each_member's_sign": {"agree": 4, "disagree": 0}, "on_each_pair's_order": {"agree": 5, "disagree": 0, "too_close_to_tell": 1}, "mean_difference": 0.243, "mean_absolute_difference_as_percent_of_the_mean_size": 18.1, "mean_absolute_difference_in_changes_between_members_as_percent_of_their_mean_size": 22.8}, "r²SCAN against HSE06": {"on_each_member's_sign": {"agree": 4, "disagree": 0}, "on_each_pair's_order": {"agree": 5, "disagree": 0, "too_close_to_tell": 1}, "mean_difference": -0.0625, "mean_absolute_difference_as_percent_of_the_mean_size": 5.8, "mean_absolute_difference_in_changes_between_members_as_percent_of_their_mean_size": 21.9}}}, {"quantity": "the reverse barrier, in eV", "methods_and_checks": ["Plane-wave PAW DFT, with waves that fade out about a cutoff of 510 eV and end at 561, the one k-point (¼, ¼, ¼) and 0.01 eV of Gaussian smearing. A learned potential proposed each route, and r²SCAN and HSE06 each relaxed its ends and its elastic band, unless a member's note says otherwise. The other hybrids are single points on HSE06's path, and the other functionals on r²SCAN's. Each member has its own lowest route, so the partner atoms can differ, as well as what the series changes. A route has a start and an end. Each is this route's own local minimum, with the reactants or the products side by side, and their lowest form can lie well under it. Against 10 measured activation energies of H₂'s reaction with dangling bonds and of the H's loss, with zero-point terms, HSE06 was 0.35 eV off on average (16% of their size). That missed our marks, but beat predicting no change between like cases. The others' mean misses were: HISS 0.36 eV (17%), r²SCAN 0.39 eV (18%). At the Si and Ge of a channel, its barriers counted from H₂ in the gas were on average 0.33 eV too low (21%), and its energies to free an H atom 0.48 eV too high (18%). Some of the measured barriers count from H₂ dissolved in the oxide, which could move that first error by 0.1 eV (6%) either way. Those are all in Si, SiGe, SiC or SiO₂, and no other material's, passivant's or step's energy was checked."], "members": [{"member": "at a depth of 0.2 Å (O216, which was bonded to one Al, one Ga and one Zn)", "note": "In r²SCAN another route's end, with the products placed otherwise, lies 0.21 eV under this one's, so the barrier from there is that much higher. The two paths differ in whether Zn47–O268 changes, so some of the functionals' spread may come from that.", "HSE06": 1.24, "HISS": 1.34, "r²SCAN": 1.14}, {"member": "at a depth of 1.5 Å (O117, which was bonded to two In and one Ga)", "note": "The two paths differ in whether In31–O106 changes, so some of the functionals' spread may come from that.", "HSE06": 1.18, "HISS": 1.23, "r²SCAN": 1.03}, {"member": "at a depth of 2.4 Å (O74, which was bonded to two Ga and one Zn)", "note": "In r²SCAN another route's start, with the reactants placed otherwise, lies 0.34 eV under this one's, so the barrier from there is that much higher. In r²SCAN another route's end, with the products placed otherwise, lies 0.21 eV under this one's, so the barrier from there is that much higher.", "HSE06": 1.17, "HISS": 1.38, "r²SCAN": 0.94}], "agreement": {"margin": 0.05, "all methods": {"on_each_member's_sign": {"agree": 3, "disagree": 0}, "on_each_pair's_order": {"agree": 1, "disagree": 1, "too_close_to_tell": 1}}, "HISS against HSE06": {"on_each_member's_sign": {"agree": 3, "disagree": 0}, "on_each_pair's_order": {"agree": 1, "disagree": 0, "too_close_to_tell": 2}, "mean_difference": 0.12, "mean_absolute_difference_as_percent_of_the_mean_size": 10.0, "mean_absolute_difference_in_changes_between_members_as_percent_of_their_mean_size": null}, "r²SCAN against HSE06": {"on_each_member's_sign": {"agree": 3, "disagree": 0}, "on_each_pair's_order": {"agree": 2, "disagree": 0, "too_close_to_tell": 1}, "mean_difference": -0.16, "mean_absolute_difference_as_percent_of_the_mean_size": 13.4, "mean_absolute_difference_in_changes_between_members_as_percent_of_their_mean_size": null}}}, {"quantity": "the reaction energy, in eV", "methods_and_checks": ["Plane-wave PAW DFT, with waves that fade out about a cutoff of 510 eV and end at 561, the one k-point (¼, ¼, ¼) and 0.01 eV of Gaussian smearing. A learned potential proposed each route, and r²SCAN and HSE06 each relaxed its ends and its elastic band, unless a member's note says otherwise. The other hybrids are single points on HSE06's path, and the other functionals on r²SCAN's. Each member has its own lowest route, so the partner atoms can differ, as well as what the series changes. A route has a start and an end. Each is this route's own local minimum, with the reactants or the products side by side, and their lowest form can lie well under it. Against 10 measured activation energies of H₂'s reaction with dangling bonds and of the H's loss, with zero-point terms, HSE06 was 0.35 eV off on average (16% of their size). That missed our marks, but beat predicting no change between like cases. The others' mean misses were: HISS 0.36 eV (17%), r²SCAN 0.39 eV (18%). At the Si and Ge of a channel, its barriers counted from H₂ in the gas were on average 0.33 eV too low (21%), and its energies to free an H atom 0.48 eV too high (18%). Some of the measured barriers count from H₂ dissolved in the oxide, which could move that first error by 0.1 eV (6%) either way. Those are all in Si, SiGe, SiC or SiO₂, and no other material's, passivant's or step's energy was checked."], "members": [{"member": "at a depth of 0.2 Å (O216, which was bonded to one Al, one Ga and one Zn)", "note": "In r²SCAN another route's end, with the products placed otherwise, lies 0.21 eV under this one's, so the barrier from there is that much higher. The two paths differ in whether Zn47–O268 changes, so some of the functionals' spread may come from that.", "HSE06": 0.45, "HISS": 0.68, "r²SCAN": 0.46}, {"member": "at a depth of 1.5 Å (O117, which was bonded to two In and one Ga)", "note": "The two paths differ in whether In31–O106 changes, so some of the functionals' spread may come from that.", "HSE06": 0.2, "HISS": 0.33, "r²SCAN": 0.38}, {"member": "at a depth of 2.4 Å (O74, which was bonded to two Ga and one Zn)", "note": "In r²SCAN another route's start, with the reactants placed otherwise, lies 0.34 eV under this one's, so the barrier from there is that much higher. In r²SCAN another route's end, with the products placed otherwise, lies 0.21 eV under this one's, so the barrier from there is that much higher.", "HSE06": 0.16, "HISS": 0.15, "r²SCAN": 0.26}], "agreement": {"margin": 0.05, "all methods": {"on_each_member's_sign": {"agree": 3, "disagree": 0}, "on_each_pair's_order": {"agree": 2, "disagree": 0, "too_close_to_tell": 1}}, "HISS against HSE06": {"on_each_member's_sign": {"agree": 3, "disagree": 0}, "on_each_pair's_order": {"agree": 2, "disagree": 0, "too_close_to_tell": 1}, "mean_difference": 0.117, "mean_absolute_difference_as_percent_of_the_mean_size": 45.7, "mean_absolute_difference_in_changes_between_members_as_percent_of_their_mean_size": 82.8}, "r²SCAN against HSE06": {"on_each_member's_sign": {"agree": 3, "disagree": 0}, "on_each_pair's_order": {"agree": 2, "disagree": 0, "too_close_to_tell": 1}, "mean_difference": 0.0967, "mean_absolute_difference_as_percent_of_the_mean_size": 35.8, "mean_absolute_difference_in_changes_between_members_as_percent_of_their_mean_size": 58.6}}}]}